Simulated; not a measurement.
{"material": "amorphous Mg₀.₉Ge₀.₁O₀.₆₇N₀.₂₉ on Si", "family": "amorphous insulators on silicon, germanium and other cubic channels", "design": {"channel": "Si", "host": "Mg", "guest": "Ge", "share": 0.1, "nitrogen": 0.3}, "what": "one periodic stack of amorphous Mg₀.₉Ge₀.₁O₀.₆₇N₀.₂₉ and Si(001), with two interfaces", "formula": "Mg69Ge8N26O62Si88", "method": "A stack is periodic, with two abrupt interfaces on Si(001), and has no native oxide, interlayer, hydrogen or fixed charge. The insulator has just enough extra anions to take the electrons of the faces' cut bonds. The insulator was melted and quenched between the faces by the learned potential PET-MAD, with every mass set to 25 u, under restraints that keep the channel whole, its back bonds free of anions, the anions apart and the film unpolarised. Then r²SCAN relaxed it for up to about eight steps at one k-point, with the channel's inner planes held, and lined up the two sides by the potentials at their atoms. The insulator's edges are medians over 6 cells of the glass alone, which PET-MAD quenched and r²SCAN relaxed. They are from PBE0 with 1/ε∞ of exact exchange, in one snapshot of PET-MAD's zero-point and 300 K vibrations. The channel's edges are HSE06's at r²SCAN's lattice, with the valence edge raised as spin–orbit coupling raises r²SCAN's. The code is our DFT code, but for the channel's lattice and spin–orbit shift and the glass's ε∞, which are VASP's.", "check_against_measurements": {"summary": "This method failed its check, against internal photoemission from one group on 12 channels and photoemission from seven groups on silicon. Between channels, a change in the insulator's conduction edge over the channel's valence edge was 0.68 eV off (root mean square), where 0.5 was allowed and predicting no change gives 0.70. A change of insulator was 0.69 eV off for electrons, against 0.64, and 0.87 for holes, against 0.92. Without silica, both were about twice as far off as predicting no change. Against internal photoemission, the conduction edges of insulators other than silica lay 0.5 eV too low on silicon, on average, and 0.5 eV too high on germanium. Barriers for holes were 0.7 eV too high on average, and Al₂O₃'s and HfO₂'s on silicon 0.9 to 2.3 eV too high. Nine of the alloy channels weren't compared, SiGe among them. The channel's gap, which the barrier for electrons subtracts, is unchecked, as are the density, the permittivity and the bonds.", "properties": {}}, "caveats": ["The potential feels no long-range field, and it sets where the ions near the interface end up, and so the interface's dipole. Melting eight pairs again in r²SCAN moved their mean barriers by up to 0.7 eV, and the standard errors leave that out.", "A stack has a gap if r²SCAN gives it over 0.3 eV at its one k-point. The others are averaged in, and the mean is unsound if they are the majority.", "By our own rule, a cell is partly crystallised if its cations' strongest Bragg peak is over half a perfect crystal's. Glassy ones have 0.15 to 0.4 of it, and some lie between.", "The hybrid's gaps of these glasses can miss those of real films by about 2 eV either way. Silica's is 9.9 eV against a measured 8.9 (Afanas'ev and Stesmans, 2000)."], "against_photoemission": "This very pair wasn't compared. In the check's MgO on Si, the insulator's conduction edge over the channel's valence edge is 0.80 eV below one group's measured value, and the barrier for holes is 0.31 eV above what follows from that group's gap of the insulator. Nitrogen moves the valence edge, and this design may miss by another amount.", "this_stack": {"electron_barrier_ev": -0.014, "hole_barrier_ev": 2.627, "r2scan_gap_at_one_k_point_ev": 0.738}, "mean_of_all_stacks": {"electron_barrier_ev": null, "hole_barrier_ev": null, "percent_with_a_gap": 40.0}, "partly_crystallised": false, "strongest_bragg_peak_of_the_cations": 0.228, "mean_atom_of_the_channel_faces": {"bonds_to_insulator_anions": 2.0, "bonds_to_insulator_cations": 0.438, "bonds_along_the_face": 0.0, "share_with_under_four_bonds": 0.0}, "largest_force_left_ev_angstrom": 0.026, "quench_ps": 14.1, "structure_from_learned_potential": {"lattice_angstrom": [[10.88, 0.0, 0.0], [0.0, 10.88, 0.0], [0.0, 0.0, 32.721]], "sites_fractional": [["Si", 0.018, 0.0056, 0.407], ["Si", 0.2116, 0.2121, 0.4214], ["Si", 0.0098, 0.5238, 0.4153], ["Si", 0.2241, 0.7367, 0.416], ["Si", 0.5154, 0.0253, 0.4185], ["Si", 0.7459, 0.2257, 0.4132], ["Si", 0.5128, 0.5189, 0.4168], ["Si", 0.711, 0.7454, 0.4206], ["Si", 0.1212, 0.3713, 0.3782], ["Si", 0.3667, 0.1255, 0.3775], ["Si", 0.1308, 0.8696, 0.3685], ["Si", 0.3716, 0.6264, 0.3759], ["Si", 0.6283, 0.3756, 0.3769], ["Si", 0.8783, 0.1215, 0.3694], ["Si", 0.6123, 0.8789, 0.3749], ["Si", 0.8657, 0.6385, 0.378], ["Si", 0.0025, 0.2533, 0.3321], ["Si", 0.2554, 0.0017, 0.3316], ["Si", 0.9945, 0.7482, 0.332], ["Si", 0.2479, 0.4966, 0.3346], ["Si", 0.4973, 0.2507, 0.3352], ["Si", 0.7454, 0.9954, 0.3323], ["Si", 0.4958, 0.7491, 0.3329], ["Si", 0.7506, 0.5033, 0.3345], ["Si", 0.125, 0.125, 0.2909], ["Si", 0.375, 0.375, 0.2909], ["Si", 0.125, 0.625, 0.2909], ["Si", 0.375, 0.875, 0.2909], ["Si", 0.625, 0.125, 0.2909], ["Si", 0.875, 0.375, 0.2909], ["Si", 0.625, 0.625, 0.2909], ["Si", 0.875, 0.875, 0.2909], ["Si", 0.0, 0.0, 0.2494], ["Si", 0.25, 0.25, 0.2494], ["Si", 0.0, 0.5, 0.2494], ["Si", 0.25, 0.75, 0.2494], ["Si", 0.5, 0.0, 0.2494], ["Si", 0.75, 0.25, 0.2494], ["Si", 0.5, 0.5, 0.2494], ["Si", 0.75, 0.75, 0.2494], ["Si", 0.125, 0.375, 0.2078], ["Si", 0.375, 0.125, 0.2078], ["Si", 0.125, 0.875, 0.2078], ["Si", 0.375, 0.625, 0.2078], ["Si", 0.625, 0.375, 0.2078], ["Si", 0.875, 0.125, 0.2078], ["Si", 0.625, 0.875, 0.2078], ["Si", 0.875, 0.625, 0.2078], ["Si", 0.0, 0.25, 0.1662], ["Si", 0.25, 0.0, 0.1662], ["Si", 0.0, 0.75, 0.1662], ["Si", 0.25, 0.5, 0.1662], ["Si", 0.5, 0.25, 0.1662], ["Si", 0.75, 0.0, 0.1662], ["Si", 0.5, 0.75, 0.1662], ["Si", 0.75, 0.5, 0.1662], ["Si", 0.125, 0.125, 0.1247], ["Si", 0.375, 0.375, 0.1247], ["Si", 0.125, 0.625, 0.1247], ["Si", 0.375, 0.875, 0.1247], ["Si", 0.625, 0.125, 0.1247], ["Si", 0.875, 0.375, 0.1247], ["Si", 0.625, 0.625, 0.1247], ["Si", 0.875, 0.875, 0.1247], ["Si", 0.9982, 0.0016, 0.0831], ["Si", 0.2518, 0.252, 0.082], ["Si", 0.9985, 0.5046, 0.0825], ["Si", 0.2529, 0.7456, 0.083], ["Si", 0.4985, 0.003, 0.0826], ["Si", 0.7511, 0.2507, 0.0843], ["Si", 0.5035, 0.4962, 0.0813], ["Si", 0.752, 0.7484, 0.0818], ["Si", 0.1286, 0.3829, 0.0419], ["Si", 0.3824, 0.1368, 0.0391], ["Si", 0.1249, 0.8754, 0.0436], ["Si", 0.3792, 0.6198, 0.0395], ["Si", 0.6325, 0.3705, 0.0402], ["Si", 0.8732, 0.1281, 0.0425], ["Si", 0.6271, 0.8765, 0.0424], ["Si", 0.8787, 0.6298, 0.0374], ["Si", 0.9832, 0.2747, 0.0039], ["Si", 0.2677, 0.9854, 0.0055], ["Si", 0.032, 0.7387, 0.9973], ["Si", 0.2346, 0.5196, 0.9962], ["Si", 0.5383, 0.2288, 0.9944], ["Si", 0.7345, 0.017, 0.0014], ["Si", 0.4828, 0.7712, 0.0013], ["Si", 0.7682, 0.4809, 0.9974], ["O", 0.6166, 0.5821, 0.5902], ["O", 0.2661, 0.7604, 0.9007], ["O", 0.9144, 0.1933, 0.6532], ["Mg", 0.8902, 0.6647, 0.5361], ["O", 0.0573, 0.7058, 0.5186], ["Mg", 0.8585, 0.3976, 0.4966], ["O", 0.5065, 0.5149, 0.8976], ["Mg", 0.0628, 0.0324, 0.774], ["O", 0.3745, 0.8791, 0.9963], ["Mg", 0.8319, 0.4724, 0.8708], ["Mg", 0.9684, 0.1502, 0.4786], ["O", 0.8202, 0.7964, 0.5699], ["O", 0.4942, 0.744, 0.9525], ["Mg", 0.8434, 0.9969, 0.6674], ["O", 0.8044, 0.2506, 0.4612], ["Mg", 0.7824, 0.1427, 0.7503], ["O", 0.2585, 0.5227, 0.8539], ["N", 0.099, 0.1113, 0.4357], ["O", 0.2267, 0.8809, 0.5729], ["O", 0.1293, 0.6164, 0.4289], ["O", 0.971, 0.9907, 0.5137], ["Mg", 0.6417, 0.1769, 0.824], ["O", 0.6787, 0.3144, 0.5821], ["O", 0.5181, 0.7516, 0.8608], ["O", 0.8954, 0.8209, 0.6697], ["O", 0.4766, 0.8087, 0.7417], ["N", 0.6962, 0.3464, 0.8816], ["O", 0.4548, 0.9933, 0.8967], ["N", 0.5227, 0.7822, 0.5311], ["Mg", 0.4288, 0.1176, 0.7848], ["Mg", 0.3231, 0.8656, 0.7674], ["O", 0.9963, 0.9823, 0.6018], ["Mg", 0.2923, 0.0698, 0.7], ["Mg", 0.6478, 0.7604, 0.5767], ["O", 0.5171, 0.8293, 0.6193], ["Mg", 0.9424, 0.3007, 0.7844], ["Mg", 0.3425, 0.5937, 0.9049], ["N", 0.7117, 0.796, 0.4708], ["O", 0.2298, 0.1951, 0.8926], ["Mg", 0.824, 0.937, 0.4817], ["Mg", 0.1723, 0.944, 0.628], ["O", 0.2105, 0.8016, 0.6657], ["N", 0.9899, 0.7027, 0.7448], ["Mg", 0.601, 0.6787, 0.9108], ["O", 0.0862, 0.2969, 0.7146], ["O", 0.8853, 0.382, 0.9838], ["Mg", 0.8479, 0.6708, 0.938], ["O", 0.997, 0.2848, 0.5153], ["O", 0.2261, 0.0036, 0.9582], ["Mg", 0.4009, 0.4616, 0.6784], ["N", 0.7144, 0.0566, 0.8752], ["N", 0.0542, 0.6464, 0.6142], ["N", 0.2066, 0.1627, 0.5538], ["Mg", 0.4335, 0.8192, 0.6825], ["Mg", 0.0606, 0.8428, 0.7072], ["O", 0.0954, 0.1952, 0.7973], ["Mg", 0.6159, 0.9034, 0.8644], ["Ge", 0.1888, 0.6415, 0.6494], ["Mg", 0.8357, 0.004, 0.828], ["Mg", 0.3251, 0.3155, 0.9251], ["Mg", 0.1104, 0.5378, 0.7399], ["Mg", 0.0405, 0.1293, 0.6943], ["O", 0.277, 0.2535, 0.4658], ["Mg", 0.3604, 0.1184, 0.4988], ["O", 0.4654, 0.4995, 0.4638], ["Mg", 0.9399, 0.7991, 0.6143], ["O", 0.343, 0.3478, 0.6312], ["N", 0.9227, 0.0202, 0.7269], ["O", 0.9782, 0.3462, 0.8695], ["Mg", 0.4484, 0.3658, 0.7681], ["Mg", 0.4069, 0.881, 0.5678], ["O", 0.2645, 0.4587, 0.7701], ["Mg", 0.0804, 0.7587, 0.7995], ["Ge", 0.1523, 0.2969, 0.528], ["O", 0.9932, 0.7772, 0.9508], ["Mg", 0.0702, 0.8487, 0.4798], ["Mg", 0.3611, 0.884, 0.9339], ["O", 0.9471, 0.9125, 0.4392], ["O", 0.8183, 0.9436, 0.97], ["N", 0.703, 0.5332, 0.9527], ["Mg", 0.8606, 0.657, 0.694], ["Mg", 0.5868, 0.6322, 0.492], ["Mg", 0.1857, 0.338, 0.6653], ["Mg", 0.8613, 0.5757, 0.7755], ["N", 0.6931, 0.0245, 0.5212], ["O", 0.136, 0.6311, 0.9872], ["O", 0.7235, 0.5995, 0.7331], ["Mg", 0.7048, 0.4348, 0.71], ["N", 0.6332, 0.1258, 0.423], ["Mg", 0.52, 0.1794, 0.7113], ["Mg", 0.8335, 0.2079, 0.8752], ["Mg", 0.5909, 0.1581, 0.5608], ["N", 0.4926, 0.5444, 0.7948], ["N", 0.5006, 0.295, 0.9472], ["Mg", 0.8253, 0.9809, 0.5665], ["Mg", 0.8707, 0.8574, 0.7611], ["O", 0.0249, 0.6828, 0.8485], ["Ge", 0.9593, 0.5006, 0.616], ["Mg", 0.0886, 0.7052, 0.9043], ["Ge", 0.6121, 0.4092, 0.9248], ["O", 0.9744, 0.0818, 0.8898], ["Mg", 0.9294, 0.3426, 0.6907], ["O", 0.5319, 0.3724, 0.7112], ["O", 0.983, 0.9109, 0.8084], ["Ge", 0.5489, 0.9988, 0.6319], ["Mg", 0.5422, 0.6361, 0.7347], ["Mg", 0.997, 0.3917, 0.9297], ["N", 0.7261, 0.8458, 0.8044], ["N", 0.4736, 0.9911, 0.4683], ["Mg", 0.3558, 0.8257, 0.8513], ["Mg", 0.1712, 0.7092, 0.5659], ["O", 0.0055, 0.4672, 0.7877], ["Ge", 0.5873, 0.8999, 0.498], ["Mg", 0.252, 0.4484, 0.5907], ["Mg", 0.8383, 0.96, 0.9133], ["N", 0.6034, 0.1043, 0.7614], ["O", 0.3483, 0.2047, 0.7387], ["N", 0.2112, 0.5219, 0.6852], ["O", 0.6195, 0.6233, 0.4283], ["O", 0.4712, 0.6315, 0.6782], ["O", 0.4565, 0.0583, 0.5879], ["N", 0.8769, 0.4995, 0.5672], ["Mg", 0.5874, 0.1113, 0.9183], ["N", 0.4619, 0.254, 0.8258], ["Ge", 0.3297, 0.5658, 0.8063], ["O", 0.08, 0.3755, 0.6137], ["Mg", 0.762, 0.2297, 0.6262], ["O", 0.7635, 0.7783, 0.898], ["Mg", 0.0835, 0.1994, 0.8562], ["N", 0.8624, 0.4878, 0.6616], ["O", 0.7008, 0.4973, 0.5133], ["Mg", 0.1054, 0.0024, 0.5518], ["O", 0.7737, 0.5844, 0.8289], ["Mg", 0.6278, 0.1596, 0.482], ["Mg", 0.0497, 0.1812, 0.6117], ["N", 0.7057, 0.049, 0.6222], ["O", 0.8186, 0.318, 0.7361], ["Mg", 0.3669, 0.1138, 0.8616], ["O", 0.2679, 0.4735, 0.949], ["O", 0.4938, 0.2349, 0.5152], ["O", 0.2678, 0.7231, 0.8009], ["N", 0.461, 0.0197, 0.6772], ["Mg", 0.071, 0.503, 0.8437], ["Mg", 0.8507, 0.7431, 0.8452], ["N", 0.6314, 0.1123, 0.9795], ["O", 0.2313, 0.8045, 0.4593], ["O", 0.3572, 0.9761, 0.8148], ["O", 0.2998, 0.6238, 0.6041], ["Ge", 0.7122, 0.4698, 0.5673], ["Mg", 0.6199, 0.6782, 0.8168], ["Mg", 0.3223, 0.1749, 0.609], ["Mg", 0.3893, 0.3745, 0.4954], ["Mg", 0.1101, 0.102, 0.9296], ["Mg", 0.1232, 0.5611, 0.4895], ["O", 0.0529, 0.2437, 0.9606], ["O", 0.9591, 0.5538, 0.911], ["O", 0.1928, 0.9554, 0.7371], ["O", 0.9692, 0.4937, 0.4627], ["Mg", 0.5391, 0.4143, 0.846], ["N", 0.228, 0.4434, 0.5275], ["Mg", 0.6027, 0.9208, 0.7649], ["N", 0.1849, 0.1202, 0.6517], ["Mg", 0.4756, 0.6418, 0.6196], ["Mg", 0.2001, 0.2884, 0.7614], ["O", 0.8286, 0.1809, 0.8106]]}, "structure_after_r2scan": {"lattice_angstrom": [[10.88, 0.0, 0.0], [0.0, 10.88, 0.0], [0.0, 0.0, 32.721]], "sites_fractional": [["Si", 0.0206, 1.0, 0.4061], ["Si", 0.2108, 0.2094, 0.4217], ["Si", 0.0125, 0.5231, 0.4152], ["Si", 0.2292, 0.7335, 0.4149], ["Si", 0.5171, 0.0204, 0.4183], ["Si", 0.7478, 0.2198, 0.4133], ["Si", 0.517, 0.5141, 0.4152], ["Si", 0.7135, 0.7411, 0.419], ["Si", 0.1211, 0.3691, 0.3788], ["Si", 0.368, 0.1244, 0.3786], ["Si", 0.1342, 0.8661, 0.3679], ["Si", 0.3747, 0.6227, 0.3754], ["Si", 0.6324, 0.3711, 0.3768], ["Si", 0.88, 0.1173, 0.3695], ["Si", 0.6136, 0.8761, 0.3746], ["Si", 0.8684, 0.6369, 0.3778], ["Si", 0.002, 0.2515, 0.3321], ["Si", 0.256, 0.0023, 0.3316], ["Si", 0.9954, 0.7477, 0.3315], ["Si", 0.247, 0.4954, 0.3344], ["Si", 0.4979, 0.2496, 0.335], ["Si", 0.7451, 0.9947, 0.3319], ["Si", 0.4964, 0.7481, 0.3323], ["Si", 0.751, 0.5023, 0.3342], ["Si", 0.125, 0.125, 0.2909], ["Si", 0.375, 0.375, 0.2909], ["Si", 0.125, 0.625, 0.2909], ["Si", 0.375, 0.875, 0.2909], ["Si", 0.625, 0.125, 0.2909], ["Si", 0.875, 0.375, 0.2909], ["Si", 0.625, 0.625, 0.2909], ["Si", 0.875, 0.875, 0.2909], ["Si", 0.0, 0.0, 0.2494], ["Si", 0.25, 0.25, 0.2494], ["Si", 0.0, 0.5, 0.2494], ["Si", 0.25, 0.75, 0.2494], ["Si", 0.5, 0.0, 0.2494], ["Si", 0.75, 0.25, 0.2494], ["Si", 0.5, 0.5, 0.2494], ["Si", 0.75, 0.75, 0.2494], ["Si", 0.125, 0.375, 0.2078], ["Si", 0.375, 0.125, 0.2078], ["Si", 0.125, 0.875, 0.2078], ["Si", 0.375, 0.625, 0.2078], ["Si", 0.625, 0.375, 0.2078], ["Si", 0.875, 0.125, 0.2078], ["Si", 0.625, 0.875, 0.2078], ["Si", 0.875, 0.625, 0.2078], ["Si", 0.0, 0.25, 0.1662], ["Si", 0.25, 0.0, 0.1662], ["Si", 0.0, 0.75, 0.1662], ["Si", 0.25, 0.5, 0.1662], ["Si", 0.5, 0.25, 0.1662], ["Si", 0.75, 0.0, 0.1662], ["Si", 0.5, 0.75, 0.1662], ["Si", 0.75, 0.5, 0.1662], ["Si", 0.125, 0.125, 0.1247], ["Si", 0.375, 0.375, 0.1247], ["Si", 0.125, 0.625, 0.1247], ["Si", 0.375, 0.875, 0.1247], ["Si", 0.625, 0.125, 0.1247], ["Si", 0.875, 0.375, 0.1247], ["Si", 0.625, 0.625, 0.1247], ["Si", 0.875, 0.875, 0.1247], ["Si", 0.9968, 0.0028, 0.0836], ["Si", 0.2509, 0.2533, 0.082], ["Si", 0.9976, 0.5062, 0.0821], ["Si", 0.2529, 0.7439, 0.0828], ["Si", 0.4962, 0.004, 0.0834], ["Si", 0.7526, 0.2492, 0.084], ["Si", 0.5038, 0.4945, 0.0813], ["Si", 0.7522, 0.7483, 0.0823], ["Si", 0.1247, 0.3821, 0.0414], ["Si", 0.382, 0.1386, 0.039], ["Si", 0.1236, 0.8763, 0.0449], ["Si", 0.378, 0.6155, 0.0386], ["Si", 0.633, 0.3687, 0.0402], ["Si", 0.8717, 0.1242, 0.0413], ["Si", 0.6238, 0.8753, 0.0446], ["Si", 0.8784, 0.6322, 0.0363], ["Si", 0.9801, 0.2728, 0.0034], ["Si", 0.2668, 0.9848, 0.0074], ["Si", 0.0341, 0.7457, 0.9967], ["Si", 0.2273, 0.5205, 0.9957], ["Si", 0.5399, 0.2249, 0.9946], ["Si", 0.7291, 0.0099, 0.0025], ["Si", 0.4827, 0.7708, 0.003], ["Si", 0.7696, 0.4793, 0.9977], ["O", 0.624, 0.5681, 0.59], ["O", 0.2753, 0.7534, 0.9001], ["O", 0.927, 0.1787, 0.6515], ["Mg", 0.9034, 0.6503, 0.5365], ["O", 0.0674, 0.6967, 0.518], ["Mg", 0.867, 0.3882, 0.4962], ["O", 0.5077, 0.5071, 0.8973], ["Mg", 0.0867, 0.0209, 0.7724], ["O", 0.3726, 0.8772, 0.9984], ["Mg", 0.8415, 0.4686, 0.8769], ["Mg", 0.9703, 0.1405, 0.4778], ["O", 0.8294, 0.7819, 0.5691], ["O", 0.5005, 0.7496, 0.954], ["Mg", 0.8546, 0.9827, 0.666], ["O", 0.8083, 0.2419, 0.4612], ["Mg", 0.7994, 0.1246, 0.7511], ["O", 0.2673, 0.5108, 0.8503], ["N", 0.1013, 0.1054, 0.4347], ["O", 0.2366, 0.8685, 0.5723], ["O", 0.1336, 0.6141, 0.4284], ["O", 0.9765, 0.9805, 0.5139], ["Mg", 0.6567, 0.1523, 0.8237], ["O", 0.6872, 0.3008, 0.5819], ["O", 0.5385, 0.7452, 0.8611], ["O", 0.8961, 0.8052, 0.6684], ["O", 0.497, 0.791, 0.7428], ["N", 0.704, 0.3424, 0.8849], ["O", 0.4417, 0.9874, 0.898], ["N", 0.5304, 0.7705, 0.5306], ["Mg", 0.4423, 0.0966, 0.7846], ["Mg", 0.337, 0.842, 0.767], ["O", 0.006, 0.9668, 0.601], ["Mg", 0.3077, 0.0519, 0.6984], ["Mg", 0.657, 0.7458, 0.5757], ["O", 0.5302, 0.8151, 0.6194], ["Mg", 0.9555, 0.2905, 0.7824], ["Mg", 0.3427, 0.5835, 0.9008], ["N", 0.7153, 0.7891, 0.4693], ["O", 0.2344, 0.1955, 0.8932], ["Mg", 0.8277, 0.9285, 0.4811], ["Mg", 0.1801, 0.9304, 0.627], ["O", 0.2003, 0.788, 0.6639], ["N", 0.9969, 0.6936, 0.7452], ["Mg", 0.6026, 0.6704, 0.9135], ["O", 0.0999, 0.2758, 0.713], ["O", 0.8843, 0.3801, 0.9835], ["Mg", 0.8507, 0.6728, 0.9421], ["O", 0.0098, 0.276, 0.5126], ["O", 0.2238, 0.0005, 0.9598], ["Mg", 0.4119, 0.447, 0.6788], ["N", 0.7269, 0.0431, 0.8765], ["N", 0.0607, 0.6294, 0.6121], ["N", 0.2163, 0.152, 0.5521], ["Mg", 0.4684, 0.8047, 0.6835], ["Mg", 0.0667, 0.8317, 0.707], ["O", 0.1086, 0.1848, 0.7973], ["Mg", 0.6633, 0.8765, 0.8604], ["Ge", 0.1928, 0.6282, 0.6487], ["Mg", 0.8835, 0.0085, 0.8355], ["Mg", 0.3234, 0.3084, 0.9299], ["Mg", 0.1345, 0.5412, 0.7415], ["Mg", 0.0544, 0.1132, 0.6917], ["O", 0.271, 0.2472, 0.4688], ["Mg", 0.3654, 0.1082, 0.4995], ["O", 0.4708, 0.4914, 0.4623], ["Mg", 0.9487, 0.7842, 0.6138], ["O", 0.3524, 0.3368, 0.6301], ["N", 0.94, 0.0042, 0.7258], ["O", 0.9928, 0.3492, 0.8719], ["Mg", 0.4628, 0.3455, 0.7681], ["Mg", 0.4162, 0.868, 0.5679], ["O", 0.2876, 0.4331, 0.7674], ["Mg", 0.0944, 0.7472, 0.7992], ["Ge", 0.1679, 0.2844, 0.5225], ["O", 0.9983, 0.7893, 0.9499], ["Mg", 0.074, 0.8392, 0.4785], ["Mg", 0.3546, 0.8781, 0.9374], ["O", 0.9506, 0.9079, 0.4389], ["O", 0.8039, 0.9255, 0.9712], ["N", 0.702, 0.5323, 0.9531], ["Mg", 0.8702, 0.6433, 0.6947], ["Mg", 0.5944, 0.6227, 0.4904], ["Mg", 0.1969, 0.3259, 0.6645], ["Mg", 0.8755, 0.5653, 0.7754], ["N", 0.6994, 0.0141, 0.521], ["O", 0.1387, 0.6394, 0.9851], ["O", 0.7361, 0.5805, 0.7336], ["Mg", 0.719, 0.4181, 0.7089], ["N", 0.6344, 0.1212, 0.4228], ["Mg", 0.5362, 0.16, 0.7119], ["Mg", 0.8358, 0.206, 0.8794], ["Mg", 0.5997, 0.1454, 0.5605], ["N", 0.5074, 0.5279, 0.7952], ["N", 0.4985, 0.2971, 0.9492], ["Mg", 0.8369, 0.9669, 0.5651], ["Mg", 0.8883, 0.8494, 0.7637], ["O", 0.0394, 0.671, 0.8485], ["Ge", 0.9654, 0.485, 0.6151], ["Mg", 0.094, 0.7, 0.9056], ["Ge", 0.6129, 0.4049, 0.9267], ["O", 0.9825, 0.0744, 0.8877], ["Mg", 0.944, 0.3278, 0.6898], ["O", 0.5457, 0.3538, 0.7107], ["O", 0.008, 0.9047, 0.8086], ["Ge", 0.5618, 0.9862, 0.6313], ["Mg", 0.5562, 0.6162, 0.7359], ["Mg", 0.0288, 0.4013, 0.9316], ["N", 0.7463, 0.8241, 0.8049], ["N", 0.4786, 0.9849, 0.4687], ["Mg", 0.3912, 0.8457, 0.8597], ["Mg", 0.1815, 0.6965, 0.5652], ["O", 0.023, 0.4558, 0.7849], ["Ge", 0.5921, 0.8897, 0.4973], ["Mg", 0.2566, 0.4363, 0.5898], ["Mg", 0.8497, 0.9448, 0.9168], ["N", 0.6202, 0.0839, 0.7621], ["O", 0.3633, 0.1843, 0.7383], ["N", 0.2205, 0.5104, 0.6849], ["O", 0.6226, 0.6188, 0.4268], ["O", 0.4871, 0.6158, 0.6787], ["O", 0.4667, 0.0448, 0.5881], ["N", 0.8838, 0.4834, 0.5658], ["Mg", 0.5904, 0.0835, 0.9184], ["N", 0.4783, 0.2359, 0.825], ["Ge", 0.3428, 0.5467, 0.8031], ["O", 0.0885, 0.362, 0.6138], ["Mg", 0.7741, 0.2173, 0.6254], ["O", 0.7776, 0.7706, 0.8975], ["Mg", 0.0911, 0.2022, 0.8559], ["N", 0.8698, 0.4719, 0.6611], ["O", 0.7044, 0.4849, 0.5127], ["Mg", 0.1153, 0.9901, 0.5507], ["O", 0.7912, 0.5667, 0.8299], ["Mg", 0.6319, 0.1498, 0.4821], ["Mg", 0.0639, 0.1712, 0.6098], ["N", 0.7172, 0.0374, 0.6213], ["O", 0.832, 0.2983, 0.7347], ["Mg", 0.3729, 0.1181, 0.8622], ["O", 0.2468, 0.4668, 0.9472], ["O", 0.4986, 0.225, 0.5157], ["O", 0.2636, 0.6837, 0.786], ["N", 0.4804, 0.0016, 0.678], ["Mg", 0.0815, 0.494, 0.8409], ["Mg", 0.8663, 0.7247, 0.8458], ["N", 0.6289, 0.1062, 0.9791], ["O", 0.2373, 0.802, 0.4583], ["O", 0.3678, 0.9573, 0.8133], ["O", 0.3078, 0.6127, 0.6043], ["Ge", 0.7188, 0.4564, 0.5664], ["Mg", 0.6346, 0.6573, 0.8179], ["Mg", 0.3312, 0.164, 0.6069], ["Mg", 0.4006, 0.3681, 0.4959], ["Mg", 0.1146, 0.1002, 0.9294], ["Mg", 0.1335, 0.552, 0.4886], ["O", 0.0517, 0.2395, 0.9603], ["O", 0.9637, 0.5575, 0.9157], ["O", 0.2104, 0.9387, 0.7359], ["O", 0.9734, 0.4919, 0.4629], ["Mg", 0.5499, 0.3974, 0.8471], ["N", 0.2382, 0.4349, 0.5269], ["Mg", 0.6217, 0.9009, 0.7664], ["N", 0.1992, 0.1052, 0.6498], ["Mg", 0.4836, 0.6274, 0.6199], ["Mg", 0.2136, 0.2719, 0.7592], ["O", 0.8445, 0.1736, 0.8121]]}, "definitions": "The barrier for holes is the channel's valence edge less the insulator's, and that for electrons is the insulator's conduction edge less the channel's. By our own rule, the glass's valence edge passes over one filled level for every 20 anions, which in oxides usually puts it 0.2 to 0.7 eV under the highest, and with nitrogen can put it further. Its conduction edge passes over up to as many empty levels that are spread over fewer than ten atoms.", "notes_on_the_results": {"why_null": "Most of this design's stacks have no gap, so charge can cross their interfaces and pin the line-up. The mean barriers are left null, as are those of each stack with no gap."}, "run_times": ["r²SCAN and HSE06 on the channel's crystal in our DFT code (8 atoms): 26 s on 16 vCPUs (Intel Xeon).", "melt, quench and vibrations of the glass with PET-MAD, 6 runs (135 atoms): 2,316 to 2,453 s each on 4 vCPUs (AMD EPYC).", "r²SCAN relaxation of the glass in our DFT code, 6 runs (135 atoms): 157 to 928 s each on 16 vCPUs (Intel Xeon).", "levels of the glass in our DFT code, once with HSE06 and twice with dielectric-dependent PBE0, 6 runs (135 atoms): 361 to 932 s each on 16 vCPUs (AMD EPYC, Intel Xeon).", "melt and quench of the insulator on the channel with PET-MAD, 10 runs (253 atoms): 505 to 1,545 s each on 16 vCPUs (AMD EPYC, Intel Xeon).", "r²SCAN relaxation of the stack in our DFT code, 10 runs (253 atoms): 168 to 289 s each on 16 vCPUs (AMD EPYC, Intel Xeon)."]}